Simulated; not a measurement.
{"title": "A matched pair for the selective deposition of TaN: Ta(NtBu)(NMe₂)₃, with BuSH as the inhibitor, on Cu(111) and on SiO₂", "precursor": "Ta(NtBu)(NMe₂)₃ [(tert-butylimido)tris(dimethylamido)tantalum]", "inhibitor": "BuSH [butanethiol]", "co-reactant": "NH₃ [ammonia]", "series": ["Selective deposition: Ta(NtBu)(NMe₂)₃ [(tert-butylimido)tris(dimethylamido)tantalum], after BuSH [butanethiol], on two surfaces. The first is each member in turn, and the second is amorphous SiO₂ with 4.1 OH per nm²", "Selective deposition: each precursor, after BuSH [butanethiol], on two surfaces. The first is bare Cu(111), and the second is amorphous SiO₂ with 4.1 OH per nm²"], "method": "Plane-wave PAW DFT, on periodic slabs. Learned potentials quenched any glass and proposed the poses and paths, and r²SCAN+rVV10 refined the lowest, so it gives the structures, bond lengths and charges. The other functionals' energies are single points on those structures, with hybrids only where the slab has a gap. A lower pose or path may exist, and only a few sorts of first reaction were searched. On a layer those were up to three sorts at what is left of the surface, and one attack on the inhibitor.", "known_errors": "Such calculations failed our test of whether they predict a measured selectivity. A kinetic rule, which we fixed beforehand, turned their energies into a call of growth on one surface, on the other, or with no selectivity. It was right for 22 of 50 published cases (44%), where always saying “no selectivity” is right for 25. Of the 25 selective cases it got 6 and had 3 backwards, and it called 9 of the other 25 selective. Where all the functionals agreed it was right for 19 of 38. On 24 further cases it got 11, as does that same guess. This tests the slabs, the energies and that rule together, and says nothing of any one energy's accuracy. The simpler comparisons of rates that are given here weren't tested themselves, and neither they nor the methods' agreement should be read as a forecast of whether or where a film grows. Each surface is one small, ideal patch, which is taken to stay as it is. A rate is that of the most reactive site that was found, however scarce, so a face with few such sites can seem as reactive as one with many. Steps, grain boundaries, dirt, later reactions, the precursor's decomposition in the gas and the growth of nuclei are left out, so a ratio of first steps' rates isn't a film's selectivity. This method's transition states missed our check against measurements: r²SCAN+rVV10 put 18 of 19, mostly of small molecules on silicon and metals, lower against the gas than experiments do, and was off by 0.38 eV on average (76% of their mean size, or 3.7 decades in a rate at 250 °C), and rev-vdW-DF2 by 0.30 eV (59%). A second check judged r²SCAN+rVV10's mean errors by pass marks that we fixed beforehand. Its measurements are mostly of small molecules, and its desorptions mostly of weakly bound ones, near 200 K. The 55 free-energy barriers to desorption from metals were 22% off, mostly too high, which passes, but is no better than guessing one value for all (rev-vdW-DF2 was 30% off, mostly too low, and misses). Without Au and Ag r²SCAN+rVV10's error is 32%, which would miss. The 31 on bare oxides and graphite were 18% off, which passes (rev-vdW-DF2 was 29% off, and misses). The 20 prefactors of desorption were 1.5 decades off, mostly too high, which only just passes, but is no better than guessing one value for all. The 16 free-energy barriers to a first reaction on metals were 26% off, mostly too low, which misses (rev-vdW-DF2 was 26% off, mostly too low, and misses). The 14 free-energy barriers to a layer's decomposition on metals were 51% off, mostly too high, which misses, and is no better than guessing one value for all (rev-vdW-DF2 was 50% off, and misses). The worst was four times too high, in a perfect layer that left its fragments no free site, and 3 more layers gave no value. The 10 chances that a precursor reacts at a collision were 4.2 decades off, too high in 8, which misses, and is no better than guessing one value for all (rev-vdW-DF2 was 4.0 decades off, too high in 8, and misses). About half of those references are our estimates from the dose that saturates a face, whereas the calculation is for its best site. The 12 chances that H₂ or CH₄ reacts at a collision with a metal were 1.6 decades off, too high in 12, which passes (rev-vdW-DF2 was 1.0 decades off, too high in 10, and passes). The 43 full layers' densities were 27% off, which misses. On metals the outcome was right for 42 of 43 molecules that react on heating, and 18 of 27 that leave whole, which misses. Another 5 of its slowest cases hadn't ended. No rate was checked for a precursor of Mo, Ru or Hf, on a native oxide, or for any precursor on a layer. The SiO₂ slab isn't in its lowest form. The values here count from the slab as it was prepared, unless they say otherwise.", "definitions": "Energies are electronic ones, in eV, with no zero-point term. A binding energy, a top and a reaction energy count from the surface and the molecule apart, and are negative where they lie lower. A reaction's top is its highest saddle, or what stands in for one, and its products may lie higher still. Its barrier is that top above the whole molecule's bound state, as it's given. No barrier was searched between that state and the gas or a path's start, so the desorption barrier is taken as the binding's size. A reaction's values are those of the site where its path was followed, and its product may lie lower at another. A table of the fastest reaction's rates takes each method's own fastest at each temperature. But on a layer each reaction's way in from the gas was followed too, and gives the top where it's the harder step. A layer's loss counts from the intact layer, with any co-reactant apart. It's that of one of the better-held molecules, so a weaker one may go sooner, and the last ones later. A method that has no value for it is given r²SCAN+rVV10's in the fates. Those and the uptakes are a freshly dosed layer's, before any co-reactant. A star marks what is bound to the surface, and ·H a molecule or ligand that has taken up a hydrogen.", "rates": {"about": "Rates are by transition-state theory, from each named method's energies on r²SCAN+rVV10's structures, with a value for each temperature. The spread is the range of the methods' logarithms. rev-vdW-DF2 and optB88-vdW are close kin, so their agreement shows little. Gases are ideal, with their translation, rigid rotation, symmetry number and spin. Calculated vibrations are r²SCAN+rVV10's harmonic ones, of the whole molecule and of the surface's light atoms that it engages. A small imaginary one counts as real, and any under 50 cm⁻¹ is raised to that. Estimated vibrations come from a rule of ours, which turns a gas's rigid motions into soft vibrations and is fitted to calculated ones, so their prefactors are only typical ones. On 919 calculated states, most of them outside that fit, it misses the free energy's thermal part by 12% on average (about 13-fold in a rate at 280 °C), and by far more with bulky ligands, so it's shifted to match a like calculated state where there is one. For a bulky precursor that is bonded or reacting on an insulator's layer, that shift instead comes from fits of ours to how tightly its structure is held, made on about 4,000 calculated states. With each face left out in turn, they miss those states' thermal part by 5% on average (about threefold in a rate at 250 °C). They're less sure in the most crowded states, and at a top that is no saddle. On a conductor's layer the same fits are used, and are less sure, since they were made on insulators. They're corrected there by half of their mean miss on the clean face, for that precursor or else for others. Every site is taken to cover 0.2 nm², to match the calculated one, to ignore its neighbours and to trap each molecule that strikes it while it's empty. Desorption follows from that by detailed balance. “At once” marks a constant over kT/h, about 10¹³ s⁻¹, where this theory fails and no spread is given. A reaction's rate is how fast an unreacted site is converted for good, if that were its only reaction. A product can fall back until its by-product leaves, or until a further step uses it up, which is assumed to take a second. Only the time that a site spends unreacted is counted, so a rate can exceed that step's. A reaction with no barrier, whose product lies below the bound molecule, is taken straight from the gas, with no wait as that molecule, so its rate is an upper limit. A layer's group that leaves as a molecule counts as lost only once it's in the gas. An H atom that splits off an arriving molecule on a metal is assumed not to return. The rate includes the wait for a molecule, so it can't exceed the collisions, and methods that all reach that limit may still differ on the barrier. Tunnelling, other conformers and a weakly bound molecule's free gliding are left out, so the spread isn't the whole error. These are single steps on an ideal face, and not rates of growth.", "celsius": [150, 250, 350], "pressures_Pa": {"precursor": 10, "inhibitor": 100, "co-reactant": 100}}, "surfaces": {"Cu(111)": {"is": "bare Cu(111)", "work_function_eV": {"r²SCAN+rVV10": 4.94}}, "SiO₂": {"is": "amorphous SiO₂ with 4.1 OH per nm²", "note": "This is one patch of 1.5 nm² of one glass, whose sites differ from each other and from other patches'. It has strained small rings, and hollows about 5 Å deep.", "slab's_band_edges_from_the_vacuum_eV": {"r²SCAN+rVV10": {"highest_filled": -8.15, "lowest_empty": -1.93}, "HSE06-D3(BJ)": {"highest_filled": -9.09, "lowest_empty": -1.75}}}}, "precursor_on_the_clean_surfaces": {"Cu(111)": {"cell": "1.48 nm², 108 atoms before the gas, 3×3 k-points and 510 eV", "whole_molecule": {"held_by": "2 bonds between its N and the face's Cu and 4 bonds between its Ta and the face's Cu", "shortest_distances_Å": {"its N to the face's Cu": 2.03, "its Ta to the face's Cu": 2.85}, "its_most_stretched_bond": "Ta–N, by 12%", "bader_charge_of_the_bound_molecule_e": 0.03, "binding_energy_eV": {"r²SCAN+rVV10": -2.03, "rev-vdW-DF2": -1.4, "optB88-vdW": -1.61, "spread": "0.63 eV (31%)"}, "vibrations": "calculated", "desorption": {"log10_prefactor_per_second_at_250_C": 22.7, "log10_rate_constant_per_second": {"r²SCAN+rVV10": [-0.5, 4.0, 7.0], "rev-vdW-DF2": [6.9, 10.0, 12.0], "optB88-vdW": [4.4, 7.9, 10.3], "spread": [7.4, 6.0, 5.0]}}}, "fastest_reaction_by_r²SCAN+rVV10_at_250_C": {"equation": "Ta(NtBu)(NMe₂)₃ → C₁₀H₂₆N₄Ta* + H*, by C–H scission", "doubts": ["Some of these results are doubtful; see the notes after them."], "sort": "scission of one of its C–H bonds", "lengths_at_its_top_Å": {"C–H, parting": 1.56}, "bader_charge_of_the_gas's_atoms_at_its_end_e": -0.35, "reaction_energy_eV": {"r²SCAN+rVV10": -1.63, "rev-vdW-DF2": -0.84, "optB88-vdW": -0.92, "spread": "0.79 eV (48%)"}, "vibrations": "calculated", "log10_prefactor_per_second_at_250_C": 14.1, "notes_on_the_results": {"doubts": ["By r²SCAN+rVV10 at 250 °C its H could return within a second, so its rate holds only if that H is carried off.", "Its reaction energy is that of a lower form of the product, to which no way was calculated."]}}, "other_reactions": [{"equation": "Ta(NtBu)(NMe₂)₃ → Ta(NtBu)(NMe₂)₂* + NMe₂*", "doubts": ["Some of these results are doubtful; see the notes after them."], "r²SCAN+rVV10": {"reaction_energy_eV": -1.89}, "notes_on_the_results": {"doubts": ["At 250 °C its product mostly falls back.", "Its reaction energy is that of a lower form of the product, to which no way was calculated."]}}]}, "SiO₂": {"cell": "1.45 nm², 101 atoms before the gas, 1×1 k-points and 540 eV", "whole_molecule": {"held_by": "1 hydrogen bond between its N and the face's H", "shortest_distances_Å": {"its N to the face's H": 1.63}, "its_most_stretched_bond": "Ta–N, by 3%", "bader_charge_of_the_bound_molecule_e": 0.14, "binding_energy_eV": {"r²SCAN+rVV10": -1.41, "rev-vdW-DF2": -1.31, "optB88-vdW": -1.71, "HSE06-D3(BJ)": -1.52, "ωB97M-V": -1.38, "spread": "0.40 eV (28%)"}, "vibrations": "calculated", "desorption": {"log10_prefactor_per_second_at_250_C": 20.2, "log10_rate_constant_per_second": {"r²SCAN+rVV10": [4.3, 7.4, 9.4], "rev-vdW-DF2": [5.4, 8.3, 10.2], "optB88-vdW": [0.7, 4.4, 6.9], "HSE06-D3(BJ)": [2.9, 6.3, 8.5], "ωB97M-V": [4.6, 7.6, 9.6], "spread": [4.7, 3.9, 3.3]}}}, "fastest_reaction_by_r²SCAN+rVV10_at_250_C": {"equation": "O–H* + Ta(NtBu)(NMe₂)₃ → O–Ta(NtBu)(NMe₂)₂* + HNMe₂", "doubts": ["Some of these results are doubtful; see the notes after them."], "sort": "exchange of its NMe₂ with the face's O–H", "lengths_at_its_top_Å": {"O–H, parting": 1.55, "H–N, forming": 1.07, "Ta–O, forming": 3.28}, "reaction_energy_with_the_by_product_in_the_gas_eV": {"r²SCAN+rVV10": -1.34, "rev-vdW-DF2": -1.25, "optB88-vdW": -1.52, "HSE06-D3(BJ)": -1.52, "ωB97M-V": -1.43, "spread": "0.27 eV (20%)"}, "the_same_with_the_product_settled_to_a_lower_form_which_the_rates_do_not_use_eV": {"r²SCAN+rVV10": -1.51, "rev-vdW-DF2": -1.41, "optB88-vdW": -1.68, "HSE06-D3(BJ)": -1.66, "ωB97M-V": -1.52, "spread": "0.27 eV (18%)"}, "desorption_barrier_of_the_by_product_eV": {"r²SCAN+rVV10": 0.79, "rev-vdW-DF2": 0.67, "optB88-vdW": 0.79, "HSE06-D3(BJ)": 0.67, "ωB97M-V": 0.8, "spread": "0.13 eV (16%)"}, "vibrations": "calculated", "log10_prefactor_per_second_at_250_C": 12.2, "notes_on_the_results": {"doubts": ["Another proposed path, which might be lower, came to nothing in DFT.", "Its saddle is very loose, or another motion's."]}}, "other_reactions": [{"equation": "O–H* + Ta(NtBu)(NMe₂)₃ → O–Ta(NHtBu)(NMe₂)₃*", "r²SCAN+rVV10": {"reaction_energy_eV": -2.49}, "notes_on_the_results": {"doubts": ["No barrier was found."]}}]}}, "inhibitor_on_the_clean_surfaces": {"Cu(111)": {"cell": "0.88 nm², 64 atoms before the gas, 4×4 k-points and 510 eV", "whole_molecule": {"held_by": "1 bond between its S and the face's Cu", "shortest_distances_Å": {"its S to the face's Cu": 2.34}, "bader_charge_of_the_bound_molecule_e": 0.05, "binding_energy_eV": {"r²SCAN+rVV10": -1.14, "rev-vdW-DF2": -0.9, "optB88-vdW": -1.0, "spread": "0.24 eV (21%)"}, "vibrations": "calculated", "desorption": {"log10_prefactor_per_second_at_250_C": 17.3, "log10_rate_constant_per_second": {"r²SCAN+rVV10": [4.6, 7.0, 8.7], "rev-vdW-DF2": [7.4, 9.3, 10.6], "optB88-vdW": [6.3, 8.4, 9.9], "spread": [2.8, 2.3, 1.9]}}}, "fastest_reaction_by_r²SCAN+rVV10_at_250_C": {"equation": "BuSH → SBu* + H*, by S–H scission", "doubts": ["Some of these results are doubtful; see the notes after them."], "sort": "scission of its S–H bond", "lengths_at_its_top_Å": {"S–H, parting": 1.67}, "bader_charge_of_the_gas's_atoms_at_its_end_e": -0.68, "vibrations": "calculated", "log10_prefactor_per_second_at_250_C": 13.1, "notes_on_the_results": {"doubts": ["Its reaction energy is that of a lower form of the product, to which no way was calculated."]}}, "other_reactions": [{"equation": "BuSH → SH* + C₄H₉*", "doubts": ["Some of these results are doubtful; see the notes after them."], "notes_on_the_results": {"doubts": ["At 250 °C its product mostly falls back.", "Its reaction energy is that of a lower form of the product, to which no way was calculated."]}}]}, "SiO₂": {"cell": "1.45 nm², 101 atoms before the gas, 1×1 k-points and 540 eV", "whole_molecule": {"held_by": "2 hydrogen bonds between its S and the face's H", "shortest_distances_Å": {"its S to the face's H": 2.17}, "bader_charge_of_the_bound_molecule_e": 0.09, "binding_energy_eV": {"r²SCAN+rVV10": -0.94, "rev-vdW-DF2": -0.9, "optB88-vdW": -1.14, "HSE06-D3(BJ)": -1.03, "ωB97M-V": -0.94, "spread": "0.24 eV (26%)"}, "vibrations": "calculated", "desorption": {"log10_prefactor_per_second_at_250_C": 17.4, "log10_rate_constant_per_second": {"r²SCAN+rVV10": [7.6, 9.5, 10.8], "rev-vdW-DF2": [8.1, 9.9, 11.1], "optB88-vdW": [5.2, 7.5, 9.1], "HSE06-D3(BJ)": [6.5, 8.6, 10.0], "ωB97M-V": [7.6, 9.5, 10.8], "spread": [2.9, 2.4, 2.0]}}}, "fastest_reaction_by_r²SCAN+rVV10_at_250_C": {"equation": "OH* + BuSH → SBu* + H₂O", "sort": "condensation of its S–H with the face's O–H group", "lengths_at_its_top_Å": {"S–H, parting": 1.68, "Si–O, parting": 1.74, "H–O, forming": 1.16, "Si–S, forming": 2.47}, "desorption_barrier_of_the_by_product_eV": {"r²SCAN+rVV10": 0.2, "rev-vdW-DF2": 0.06, "optB88-vdW": 0.13, "HSE06-D3(BJ)": 0.06, "ωB97M-V": 0.17, "spread": "0.14 eV (70%)"}, "vibrations": "calculated", "log10_prefactor_per_second_at_250_C": 11.9}, "other_reactions": [{"equation": "BuSH → SBu* + H*, by S–H scission, opening one of the face's Si–O bonds", "notes_on_the_results": {"doubts": ["At 250 °C its product mostly falls back.", "A path with a saddle 0.12 eV lower was passed over, for its poorer product or its other stages."]}}]}}, "inhibitor_layers": {"Cu(111)": {"form": "a layer of C₄H₉S from BuSH, held by S–Cu bonds (BuSH → C₄H₉S* + ½ H₂)", "molecules_in_the_cell": 9, "molecules_per_nm2": 6.1, "height_Å": 7.9, "bonds_to_the_face": {"S–Cu": {"for_each_molecule": 3.0, "mean_Å": 2.31}}, "share_of_the_face_hidden_from_above": 0.97, "widest_opening_from_above_Å": 0.4, "widest_opening_with_one_missing_Å": 2.2, "energy_of_adding_the_first_eV": {"r²SCAN+rVV10": -1.59, "rev-vdW-DF2": -1.2, "optB88-vdW": -1.23, "spread": "0.39 eV (25%)"}, "loss_by_heat": {"equation": "C₄H₉S* → C₄H₉* + S*", "doubts": ["Some of these results are doubtful; see the notes after them."], "reaction_energy_eV": {"r²SCAN+rVV10": 1.39, "rev-vdW-DF2": 1.29, "optB88-vdW": 1.25, "spread": "0.14 eV (10%)"}, "vibrations": "calculated and estimated", "log10_rate_of_crossing_its_top_per_molecule_per_second": {"r²SCAN+rVV10": [-5.1, -1.6, 0.7], "rev-vdW-DF2": [-3.7, -0.5, 1.7], "optB88-vdW": [-3.4, -0.3, 1.9], "spread": [1.7, 1.3, 1.2]}, "notes_on_the_results": {"doubts": ["By r²SCAN+rVV10 at 250 °C its product mostly falls back, so its rate of crossing is an upper limit on its decomposing by this path.", "In C₄H₉S* → C₄H₉* + S* nothing was followed to the gas. Its products lie where the path ended, which may be far above their lowest places. So the molecule may decompose nearly as fast as it crosses that top."]}}, "loss_by_NH₃": {"equation": "C₄H₉S* + NH₃ → BuSH + NH₂*", "doubts": ["Some of these results are doubtful; see the notes after them."], "note": "In r²SCAN+rVV10 its top is crossed far faster than this, and the rate is set by the escape of what leaves.", "reaction_energy_with_the_by_product_adsorbed_eV": {"r²SCAN+rVV10": 1.55, "rev-vdW-DF2": 1.51, "optB88-vdW": 1.47, "spread": "0.08 eV (5%)"}, "reaction_energy_with_the_by_product_in_the_gas_eV": {"r²SCAN+rVV10": 2.44, "rev-vdW-DF2": 2.21, "optB88-vdW": 2.37, "spread": "0.23 eV (9%)"}, "vibrations": "calculated", "log10_rate_per_molecule_per_second": {"r²SCAN+rVV10": [-20.7, -15.4, -11.8], "rev-vdW-DF2": [-18.0, -13.3, -10.6], "optB88-vdW": [-19.9, -14.7, -11.3], "spread": [2.7, 2.1, 1.2]}, "notes_on_the_results": {"doubts": ["A stretch of its way has no located saddle, and a higher one may lie there.", "This is of NH₃'s binding. No bound state of the whole molecule was found."]}}}, "SiO₂": {"form": "a layer of C₄H₉S from BuSH, held by S–Si bonds, in place of some of the face's OH (BuSH + OH* → C₄H₉S* + H₂O)", "molecules_in_the_cell": 5, "molecules_per_nm2": 3.4, "height_Å": 3.5, "bonds_to_the_face": {"S–Si": {"for_each_molecule": 1.0, "mean_Å": 2.11}}, "share_of_the_face_hidden_from_above": 0.94, "widest_opening_from_above_Å": 1.6, "widest_opening_with_one_missing_Å": 2.4, "face's_protons_left_in_the_cell": {"O–H": 1}, "energy_of_adding_the_first_eV": {"r²SCAN+rVV10": 0.24, "rev-vdW-DF2": 0.19, "optB88-vdW": 0.06, "HSE06-D3(BJ)": 0.06, "ωB97M-V": 0.2, "spread": "0.18 eV (75%)"}, "notes_on_the_results": {"doubts": ["By r²SCAN+rVV10 this form wouldn't be taken up in 100 s at 100 Pa and then stay for a second, between 100 and 300 °C, so the layer may not form.", "At 200 °C, with the inhibitor at 100 Pa and what it gives off at 0.1 Pa, this layer's free energy is about 1.7 eV a cell above that of the clean face, by r²SCAN+rVV10 and a lone molecule's thermal terms. So it would fill only with more of the inhibitor, or less of that gas."]}}}, "precursor_on_a_full_layer": {"Cu(111)": {"note": "These take the layer as given, though r²SCAN+rVV10 doesn't show it to stay at 350 °C.", "cell": "1.48 nm², with 234 atoms in the slab and its layer, 2×2 k-points and a cutoff of 510 eV", "whole_molecule": {"held_by": "no bond or hydrogen bond, going by distances", "shortest_distances_Å": {"its H to an inhibitor's H": 2.31}, "height_of_its_Ta_above_the_undisturbed_layer's_highest_heavy_atom_Å": 4.5, "bader_charge_of_the_bound_molecule_e": 0.01, "binding_energy_eV": {"r²SCAN+rVV10": -0.56, "rev-vdW-DF2": -0.52, "optB88-vdW": -0.82, "spread": "0.30 eV (54%)"}, "vibrations": "estimated", "desorption": {"log10_rate_constant_per_second": {"r²SCAN+rVV10": ["at once", "at once", "at once"], "rev-vdW-DF2": ["at once", "at once", "at once"], "optB88-vdW": [11.4, 13.0, "at once"]}}}}, "SiO₂": "It wasn't calculated, since this layer isn't shown to stay at any of these temperatures, by any of the methods."}, "precursor_on_a_layer_with_one_molecule_missing": {"Cu(111)": {"note": "These take the layer as given, though r²SCAN+rVV10 doesn't show it to stay at 350 °C.", "cell": "1.48 nm², with 220 atoms in the slab and its layer, 2×2 k-points and a cutoff of 510 eV", "whole_molecule": {"held_by": "no bond or hydrogen bond, going by distances", "shortest_distances_Å": {"its H to an inhibitor's H": 2.15}, "height_of_its_Ta_above_the_undisturbed_layer's_highest_heavy_atom_Å": 3.3, "bader_charge_of_the_bound_molecule_e": 0.01, "binding_energy_eV": {"r²SCAN+rVV10": -0.66, "rev-vdW-DF2": -0.59, "optB88-vdW": -0.94, "spread": "0.35 eV (53%)"}, "vibrations": "estimated", "desorption": {"log10_rate_constant_per_second": {"r²SCAN+rVV10": ["at once", "at once", "at once"], "rev-vdW-DF2": ["at once", "at once", "at once"], "optB88-vdW": [10.0, 11.9, 13.1]}}}, "fastest_reaction_by_r²SCAN+rVV10_at_250_C": {"equation": "[C₄H₉S]* + Ta(NtBu)(NMe₂)₃ → NMe₂* + [C₄H₉S]Ta(NtBu)(NMe₂)₂, where the inhibitor's group is in square brackets", "doubts": ["Its way in between the inhibitors wasn't followed all the way from the gas, and may have a higher point.", "Some of these results are doubtful; see the notes after them."], "sort": "an attack at the S that anchors the inhibitor, with a ligand going to the face's Cu", "lengths_at_its_top_Å": {"Ta–N, parting": 3.03, "Ta–S, forming": 2.66}, "vibrations": "estimated", "log10_prefactor_per_second_at_250_C": 12.3, "notes_on_the_results": {"doubts": ["Its saddle wasn't followed down to the reactants and the products.", "The surface without what leaves was built afresh from the undisturbed layer, which gave a lower form than the search's own. No path to that form was searched.", "The search drew one of the face's own Cu atoms 6.5 Å up, and the energies include that. No barrier to that was calculated.", "The search drew one of the face's own Cu atoms 7.2 Å up in the products, and the energies include that. No barrier to that was calculated.", "Other bonds changed too, or an inhibitor was pushed up, and the energies include that."]}}, "other_reactions": [{"equation": "Ta(NtBu)(NMe₂)₃ → Ta(NtBu)(NMe₂)₂* + NMe₂*", "doubts": ["Some of these results are doubtful; see the notes after them."], "notes_on_the_results": {"doubts": ["At 250 °C its product mostly falls back.", "Its saddle wasn't followed down to the reactants and the products.", "Its product is a neutral CuTaC₁₄H₃₆N₄S with no bond to the face or the layer, which could desorb. That wasn't calculated, so its rate isn't that of anything's staying, and leaves out any escape before that product falls back.", "The search moved inhibitors by up to 3.5 Å across the face, and the energies include that. No barrier to those moves was calculated, so the layer may block more than this shows.", "The search drew one of the face's own Cu atoms 7.2 Å up, and the energies include that. No barrier to that was calculated.", "The search drew one of the face's own Cu atoms 7.7 Å up in the products, and the energies include that. No barrier to that was calculated.", "Other bonds changed too, or an inhibitor was pushed up, and the energies include that."]}}, {"equation": "Ta(NtBu)(NMe₂)₃ → C₁₀H₂₆N₄Ta* + H*, by C–H scission", "doubts": ["Some of these results are doubtful; see the notes after them."], "notes_on_the_results": {"doubts": ["Its saddle wasn't followed down to the reactants and the products.", "Its product has a TaC₁₀H₂₆N₄ with no bond to the face or the layer. Whether that would stay wasn't calculated.", "The search drew one of the face's own Cu atoms 2.1 Å up, and the energies include that. No barrier to that was calculated.", "The search drew one of the face's own Cu atoms 2.0 Å up in the products, and the energies include that. No barrier to that was calculated.", "The single point of the reaction's top lies 0.06 eV below the run that made its structure, so the two are probably in different electronic states."]}}]}, "SiO₂": "It wasn't calculated, since this layer isn't shown to stay at any of these temperatures, by any of the methods."}, "comparison": {"about": "These are calculated steps on ideal slabs, and no forecast of whether or where a film grows, even where the methods agree. A rule that we built on such steps called 22 of 50 published cases of selective deposition rightly (44%), where always saying “no selectivity” gets 25. What follows comes from the same states as the rates above. The precursor's uptake is how often an empty site gains it for at least a second. Where the bound molecule stays that long, every collision is assumed to count, less any that a calculated saddle before that state turns back. Otherwise it's the collisions times the chance of its likeliest reaction that leaves its central atom there. It has a range where a product can fall back or carry that atom off, or where the whole molecule, if it ignored its neighbours, would fill most sites but leaves within a second, as the further step that uses that state up takes a second or no time. Where r²SCAN+rVV10 has a by-product leave within that second, its calculated exit is the further step, and gives no range. By our own criterion the inhibitor stays where a lone molecule takes the layer's form within 100 s at 100 Pa, and then can't return to the gas within a second. A form that loses an H to a metal, or an acidic one to a bare metallic nitride's N or a metal's adsorbed O (whose hop to the metal is assumed), stays instead unless it's over 0.2 eV uphill in free energy, with that H adsorbed or gone as H₂ at 0.1 Pa, and always where we lack the H's energy. The layer is then taken to be complete, unless heat removes one of its molecules, or takes one over the top of a scission on a metal (other than a β hydrogen's), within a second, which may only thin it, and the precursor then has no rate. Nor has it where a form that wouldn't last crosses such a top, or loses one of two fragments other than H, sooner than it returns to the gas. Otherwise, where no form stays the surface is taken to be clean, though a few molecules may still break there, and where only another form does, whose layer wasn't calculated, the precursor has no rate. A layer is full by our own cut-off on what a further molecule gains, and a missing molecule's site is as it was before the inhibitor came. Further bonds, cross-links and reactions of a molecule's leftover ligands are left out, and only a few sorts of loss were searched. A form that has given off a by-product is assumed not to return, though on a hydroxylated oxide it might, by taking a neighbouring OH's proton.", "the_inhibitor's_fate": {"Cu(111)": {"r²SCAN+rVV10": ["stays", "stays", "may decompose"], "rev-vdW-DF2": ["stays", "stays", "may decompose"], "optB88-vdW": ["stays", "stays", "thins or decomposes"]}, "SiO₂": {"r²SCAN+rVV10": ["reacts too slowly to stay", "reacts too slowly to stay", "reacts too slowly to stay"], "rev-vdW-DF2": ["reacts too slowly to stay", "reacts too slowly to stay", "reacts too slowly to stay"], "optB88-vdW": ["reacts too slowly to stay", "reacts too slowly to stay", "reacts too slowly to stay"], "HSE06-D3(BJ)": ["reacts too slowly to stay", "reacts too slowly to stay", "reacts too slowly to stay"], "ωB97M-V": ["reacts too slowly to stay", "reacts too slowly to stay", "reacts too slowly to stay"]}}, "log10_of_the_precursor's_uptake_on_Cu(111)_over_that_on_SiO₂": {"without the inhibitor": {"r²SCAN+rVV10": [0.0, 0.0, -0.2], "rev-vdW-DF2": ["-2.6 to -1.0", "-3.8 to -2.5", -4.4], "optB88-vdW": [-0.7, "-2.2 to -0.7", "-3.2 to -2.0"], "spread": [2.6, 3.8, 4.2]}}, "at_250_C": {"the inhibitor": "By r²SCAN+rVV10, on Cu(111) the inhibitor stays, and on SiO₂ it reacts too slowly to stay. On Cu(111) heat breaks up a better-held molecule of the layer in very roughly 10^2 s (C₄H₉S* → C₄H₉* + S*, +1.4 eV), though its fragments lie so high, where its path ended, that they would nearly always rejoin. What that leaves can differ from the calculated gap.", "without the inhibitor": "By r²SCAN+rVV10, on Cu(111) the precursor is taken up by reacting (Ta(NtBu)(NMe₂)₃ → C₁₀H₂₆N₄Ta* + H*, by C–H scission), at about 10^4 s⁻¹. On Cu(111) that holds only if the H that it loses doesn't return. On SiO₂ the precursor is taken up by reacting (O–H* + Ta(NtBu)(NMe₂)₃ → O–Ta(NtBu)(NMe₂)₂* + HNMe₂), at about 10^4 s⁻¹. Its calculated uptake is within tenfold on the two by r²SCAN+rVV10, but at least tenfold faster on SiO₂ by rev-vdW-DF2, but left undecided between the two by optB88-vdW. It's over 1 s⁻¹ on both by all 3 methods."}}, "run_times": {"about": "Measured hours of all the calculations that this pair draws on, most of which other records share. A card is a GPU.", "programs": ["dft", "dft", "PET-MAD-S 1.6.0", "dft-python", "simple-dftd3 1.7"], "r²SCAN+rVV10": {"core_hours": 3713.47}, "rev-vdW-DF2": {"core_hours": 287.19}, "optB88-vdW": {"core_hours": 348.34}, "HSE06-D3(BJ)": {"core_hours": 27.14, "card_hours": 0.09}, "ωB97M-V": {"core_hours": 77.89, "card_hours": 0.15}, "searches, and other runs": {"core_hours": 1181.59, "card_hours": 0.33}}}